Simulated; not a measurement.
{"formula": "Hf3FeN", "space_group": "Cmcm", "property": "relaxed structure and formation energy", "method": {"name": "r²SCAN", "program": "dft", "known_error": "On magnetic metals in our tests, it missed measured formation enthalpies by 0.08 eV per atom and volumes by 2% on average. Its competing phases and elements may have used any of our builds. Put on one zero, their energies agreed within 0.13 meV per atom in nine of ten, but about one magnetic run in fifty ended in another state."}, "notes": ["A learned potential took the relaxation's first steps, and DFT finished it. No distortion of lower symmetry was looked for, except any that an order of spins or orbitals brings, so the crystal may be unstable against one.", "The values with spin–orbit coupling rest on a further run, with no atom moved and the spins started along c. All the others leave it out.", "The hull is built from a list of measured and predicted phases of these elements, in the same method. Most of those were relaxed by a learned potential and then loosely by DFT, which in a few left the potential's cell as it was.", "In our tests the cohesive energies of 22 transition metals missed by 0.4 eV per atom on average, and a compound carries its elements' errors in proportion.", "The states at the Fermi level are averaged over about 0.1 eV.", "A label such as Hf1 counts that element's sites, in the structure's order.", "Our list of phases has no other structure of this formula, so none was compared.", "r²SCAN can give a metal moments that are too large, or that the real one lacks, and can choose the wrong order."], "structure": {"cell": {"a": 3.265, "b": 11.15, "c": 8.572}, "sites": [["Hf", "4c", 0, 0.0616, 0.25], ["Hf", "8f", 0, 0.3657, 0.0616], ["Fe", "4c", 0, 0.7428, 0.25], ["N", "4a", 0, 0, 0]], "relaxed_in": "r²SCAN", "before_relaxation": {"source": "a calculated one, made by putting other elements into a structure from the Materials Project or the Crystallography Open Database and relaxing it with the learned potential PET-OMat", "space_group": "Cmcm", "cell": {"a": 3.232, "b": 11.183, "c": 8.616}, "sites": [["Hf", "4c", 0, 0.0636, 0.25], ["Hf", "8f", 0, 0.3652, 0.0611], ["Fe", "4c", 0, 0.7444, 0.25], ["N", "4a", 0, 0, 0]]}}, "values": {"formation_energy_eV_per_atom": -0.874, "energy_above_hull_meV_per_atom": 32, "cohesive_energy_eV_per_atom": 6.58, "band_gap_eV": 0.0, "states_at_fermi_level_per_eV_per_atom": 0.57, "unenhanced_sommerfeld_coefficient_mJ_per_K2_per_mol_of_atoms": 1.33, "density_g_per_cm3": 12.88, "volume_Å3_per_atom": 15.6, "magnetic_order": "antiferromagnetic", "kind_of_order_is_decided_in_this_method": true, "net_moment_μB_per_formula_unit": 0.0, "formation_energy_with_spin_orbit_eV_per_atom": -0.878, "band_gap_with_spin_orbit_eV": 0.0, "states_at_fermi_level_with_spin_orbit_per_eV_per_atom": 0.56, "dimensions_of_bonding": 3, "is_polar": false, "nearest_neighbours_Å": {"Hf–N": 2.25, "Hf–Fe": 2.6}, "neighbours": {"Hf1": "2 N at 2.25 Å (144° apart), 2 Fe at 2.60 Å and 10 Hf (4 at 3.17, 4 at 3.23 and 2 at 3.27 Å)", "Hf2": "2 N at 2.28 Å (92° apart), 3 Fe (2 at 2.67 and 1 at 2.93 Å) and 10 Hf at 3.17 to 3.27 Å", "Fe": "8 Hf (2 at 2.60, 4 at 2.67 and 2 at 2.93 Å)", "N": "6 Hf (2 at 2.25 and 4 at 2.28 Å) [NHf₆ octahedron]"}, "shortest_distances_of_other_pairs_Å": {"Fe–Fe": 3.27}, "lowest_mixture_of_other_formulas": [{"formula": "Hf3N", "space_group": "P6_322", "share_of_atoms": 0.533, "formation_energy_eV_per_atom": -1.051, "structure_is_from": "Alexandria"}, {"formula": "HfFe2", "space_group": "Fd-3m", "share_of_atoms": 0.3, "formation_energy_eV_per_atom": -0.256, "structure_is_from": "the Materials Project"}, {"formula": "Hf3N2", "space_group": "R-3m", "share_of_atoms": 0.167, "formation_energy_eV_per_atom": -1.608, "structure_is_from": "the Materials Project"}], "energy_above_that_mixture_meV_per_atom": 32}, "notes_on_the_results": {"notes": ["The formation energy is relative to hcp Hf, ferromagnetic bcc Fe and N₂ molecules.", "The relaxed crystal is itself among the listed phases, one from OQMD."]}, "run_times": {"relaxation_and_ground_state": ["The learned potential PET-OMat, first guess at the structure, which DFT may not use (10 atoms): 7 s on 4 vCPUs (Intel Xeon).", "r²SCAN single point, 10 runs (10 atoms): from 9 s (288 k-points, light settings) to 4.0 min (600 k-points, spin-polarised) on 4 vCPUs, summing to 10 min.", "r²SCAN single point, 12 runs (spin-polarised): from 21 s (20 atoms, 144 k-points, light settings) to 72 s (40 atoms, 72 k-points, light settings) on 16 vCPUs (AMD EPYC), summing to 6.9 min.", "r²SCAN single point, 2 runs (spin-polarised, light settings): 4 s (20 atoms, 144 k-points) and 5 s (40 atoms, 72 k-points) on one H100 GPU.", "r²SCAN relaxation, 2 runs (spin-polarised): 31 s (20 atoms, 120 k-points, 6 steps) and 53 s (10 atoms, 288 k-points, 9 steps) on 16 vCPUs (AMD EPYC).", "r²SCAN relaxation, 3 runs (10 atoms, spin-polarised): from 80 s (288 k-points, 5 steps) to 4.7 min (600 k-points, 7 steps) on 4 vCPUs, summing to 7.5 min.", "r²SCAN relaxation, 2 runs (10 atoms, spin-polarised): 6 s (288 k-points, 7 steps) and 6 s (600 k-points, 5 steps) on one H100 GPU.", "r²SCAN single point with band energies (10 atoms, 600 k-points, bands at 238 k-points, spin-polarised): 3.6 min on 4 vCPUs (Intel Xeon 6975P-C).", "r²SCAN single point with density of states (10 atoms, 108 k-points, 864-point k-mesh for the density of states, spin-polarised): 51 s on 4 vCPUs (Intel Xeon 6975P-C).", "r²SCAN+SOC single point with density of states (10 atoms, 108 k-points, 864-point k-mesh for the density of states): 32 s on one H100 GPU.", "Together these used 3.7 vCPU-hours and 53 s of an H100."]}}